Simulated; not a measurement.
{"formula": "MnTi4S8", "space_group": "P-3m1", "property": "orbital make-up of the electronic states", "method": {"name": "r²SCAN+rVV10, with Löwdin's projections of the states", "program": "our DFT code", "known_error": "In our tests on 61 crystals, our DFT code and VASP agreed within 0.05 eV on a centre and 1 point on a share nine times in ten, but another choice of orbitals often changes a share by 10 to 60% of itself, and typically moves a centre by 0.1 eV, or by 0.3 for an early metal's d and 0.7 for a metal's p."}, "notes": ["Our DFT code projects the states on free atoms' orbitals, made orthogonal by Löwdin's method, and our own script averages over energy, so counts and shares are approximate.", "A shell's centre is the mean energy of the middle 80% of its filled states, over all its element's atoms, and its marks are the means around their 10% and 90% points. Its count includes its share of the bonds, so a formally empty shell has one too.", "Energies are from the Fermi level, and states are counted down to −12 eV, or −17 for Ti 3d and S 3p. A shell may have gaps between its marks, so its centre is a mean and needn't be a level. Weight in a distant band can pull a mark far out, and the centre too.", "Densities of states are of both spins, and are converged to about 5%, except beside narrow peaks and in dips. Those at the Fermi level are averaged over about 0.1 eV, so beside a steep edge they take in its tail.", "The rest of the states lies in shells that aren't named, such as most elements' outer s, or in no orbital, as between the atoms. Most metals' empty p shells aren't projected on, so their neighbours' counts and shares take in part of that weight.", "The remaining notes are on the crystal's structure and ground state.", "Without a U, r²SCAN+rVV10 can turn an insulating sulfide or selenide with moments into a metal, as r²SCAN did GaV₄S₈ in our tests, though most such metals had no gap in HSE06 either.", "r²SCAN+rVV10 can give a metal moments that are too large, or that the real one lacks, and can choose the wrong order."], "caution": "The crystal's structure or ground state is in some doubt; see the notes after the results.", "values": {"filled_shells": {"Mn 3d": {"electrons_per_atom": 5.5, "centre_eV": -3.57, "lower_mark_eV": -5.9, "upper_mark_eV": -1.4}, "Ti 3d": {"electrons_per_atom": 2.7, "centre_eV": -3.45, "lower_mark_eV": null, "upper_mark_eV": -0.8}, "S 3p": {"electrons_per_atom": 4.6, "centre_eV": -3.78, "lower_mark_eV": -6.1, "upper_mark_eV": -1.7}}, "states_at_the_fermi_level_per_eV_per_atom": 0.26, "mean_states_per_eV_per_atom_in_ranges_from_the_fermi_level": {"−1.5 to 0 eV": 0.25, "−0.3 to 0 eV": 0.22, "0 to 0.3 eV": 0.59, "0 to 1.5 eV": 0.88}, "shares_at_the_fermi_level_percent": {"Ti 3d": 76, "S 3p": 12, "Mn 3d": 8, "the rest": 5}, "states_at_the_fermi_level_per_eV_per_atom_of_its_element": {"Mn 3d": 0.26, "Ti 3d": 0.64, "S 3p": 0.051}}, "structure": {"cell": {"a": 3.449, "c": 23.124}, "sites": [["Mn", "1a", 0, 0, 0], ["Ti", "2c", 0, 0, 0.1327], ["Ti", "2c", 0, 0, 0.3768], ["S", "2d", "1/3", "2/3", 0.0654], ["S", "2d", "1/3", "2/3", 0.3164], ["S", "2d", "1/3", "2/3", 0.5632], ["S", "2d", "1/3", "2/3", 0.8099]], "relaxed_in": "r²SCAN+rVV10", "starting_structure": "a calculated one from the Materials Project"}, "ground_state": {"method": "r²SCAN+rVV10", "program": "our DFT code", "energy_above_hull_meV_per_atom": 73, "magnetic_order": "ferrimagnetic", "kind_of_order_is_decided_in_this_method": false}, "notes_on_the_results": {"notes": ["Part of Ti 3d lies far down, among the s bands, which pull its lower mark down to −8.3 eV, so that isn't given as a value.", "Within 1.5 eV of the Fermi level the density of states, per eV and atom and averaged over about 0.1 eV, is highest (1.43) at +1.40 eV. Within 1.5 eV of the Fermi level it is lowest (0.18) at −0.65 eV.", "The remaining notes are on the crystal's structure and ground state.", "The crystal lies 73 meV per atom above another structure of this formula, one built by analogy with a form of FeTi₄S₈, in space group C2/m.", "The magnetic order is undecided, since the lowest states are too close to rank with confidence."]}, "run_times": {"this_property": ["Our DFT code, r²SCAN+rVV10 single point with density of states (13 atoms, 432 k-points, 1,452-point k-mesh for the density of states, spin-polarised): 65 s on 16 vCPUs (Intel Xeon)."]}}